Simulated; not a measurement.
{"defect": "a vacancy of Ga", "place": "3.5 Å into the Al₀.₅Ga₀.₅N from interface 2, the N face, (000-1), of GaN against Al₀.₅Ga₀.₅N", "stack": "Al₀.₅Ga₀.₅N on GaN(0001)", "series": ["the Ga vacancy in a stack of Al₀.₅Ga₀.₅N on GaN(0001), by its depth at interface 2, the N face, (000-1), of GaN against Al₀.₅Ga₀.₅N"], "model": "The clean cell has 320 atoms and is 12.7 × 11.0 Å in the plane. It repeats 13 Å of GaN and 13 Å of Al₀.₅Ga₀.₅N, with no vacuum. The cell is a coherent (0001) superlattice of 13 Å of GaN and 13 Å of Al₀.₅Ga₀.₅N, with GaN's r²SCAN lattice constant in the plane (a = 3.184 Å). The Al₀.₅Ga₀.₅N is stretched by 1.3%. An alloy is ordered, so that each site's four neighbours have their sublattice's mean composition, and its band edges differ somewhat from a random one's. The stack has no carriers to screen its interfaces' polarisation charges, so each layer has a field, and there is no electron gas. It was built from the ideal lattices, and r²SCAN relaxed its atoms and its period.", "method": "Plane-wave PAW DFT in our DFT code, with waves that fade out about a cutoff of 510 eV and end at 561, the one k-point (¼, ¼, ¼) and 0.01 eV of Gaussian smearing. The meta-GGA r²SCAN and the screened hybrid HSE06 each relaxed all the atoms, at a fixed lattice. The learned potential PET-MAD, which knows no charge, relaxed 86 starts near this site and proposed 32 forms. Rough neutral single points, and then the relaxed states' orbitals, suggested which charges could be stable with the Fermi level between about -0.4 and 3.7 eV on HSE06's scale below. No charge past ±4 was tried, nor past ±2 in a cell that differs from the clean one only by an O atom or an added H. r²SCAN relaxed the likeliest forms, and some that were built by rule, with the charge +4, +3, +2, +1, 0, −1, −2 or −3. In each charge that it held, it also relaxed any new form among the lowest two that another learned potential found from those forms and 32 or more distortions. That search had two rounds, whose starts and forms are counted together, repeats included. The second had more and other distortions, and handed up to twice as many forms to r²SCAN. HSE06 relaxed the lowest of them and further starts, with the charge +4, +3, +2, +1, 0, −1, −2 or −3. Each charge's lowest state was then solved again, in every functional, with a free spin and a search for lower electronic states. A charge counts only if it stays at the defect. Its periodic images are removed by this study's own solution of Komsa and Pasquarello's model, with a Gaussian charge and a fitted dipole between layers of calculated permittivity, lined up at the far atoms. As a check, HSE06 relaxed each state again in a cell of twice the area, without that search. A layer's band edges are calculated apart, in the same functional on a k-mesh, and lined up by the potential at its inner atoms. They are the bulk material's, and lack a thin layer's confinement, though a monolayer's are those of the lone sheet. A crystal's have r²SCAN's shift from spin–orbit coupling, which nothing else has, and a glass's lie in the tails of its bands. No energy has vibrations or temperature.", "known_errors": "Against 10 measured levels of dangling bonds at Si and SiC under SiO₂, HSE06 was 0.58 eV off on average (28% of the gap). That failed our check, as it did no better between like cases than predicting no change. On Si its +1/0 levels were on average 0.31 eV too low (28%), and its 0/−1 levels 0.13 eV too high (12%). On SiC those of a C adatom over a second-layer C, which may not be the measured centre, were 2.01 eV too high (62%). Against 46 measured levels of main-group defects in bulk crystals, placed in the middle of such stacks' channels, HSE06 gave a value for 43, and was 0.13 eV off on average (7% of the gap). That missed our marks, but beat predicting no change between like cases. Against 24 measured levels of transition metals placed likewise, HSE06 was 0.18 eV off on average (13% of the gap). That passed our check. Against 7 measured valence offsets of heterojunctions, HSE06 was 0.12 eV off on average (23% of their size). That missed our marks, but beat predicting no change between like cases. HSE06's isotropic hyperfine couplings were a median of 22% from 9 measured ones. That missed our marks, but beat predicting no change between like cases. A 4×4 k-mesh moved r²SCAN's formation energies of seven defects by up to 0.03 eV (about 1%) in a stack on Si that is 12 Å wide, and a Si vacancy's by 0.18 eV (about 5%) in one of 11 Å. The search for forms had one round unless the method says two, and it can miss a lower one, above all in a glass. After one round, a harder search put some charge over 0.1 eV lower in r²SCAN in 18 of 70 random defects, by 0.55 eV on average (19% of those formation energies) and up to 1.3. After two, a third round did so in 8 of 50 others, by 0.47 eV on average (23% of those formation energies) and up to 1.0. A state with fewer than two unpaired electrons had our DFT code's light search for lower electronic states, and its standard one lowered none of 180 such states. In 139 defects, VASP's r²SCAN levels on the same structures differed by 0.02 eV on average (0.8% of the first layer's HSE06 gap).", "notes": ["In HSE06's charge +4, +3 and +2 a neighbouring N has moved into the vacant site and left its own, which makes another defect. So a level between such a charge and another joins two different defects.", "HSE06's charge +1 has opposed spins, and is a broken-symmetry state.", "At a level outside the gap of GaN, one of the two charges would in time give its carrier to those bands. It stays at the defect here, since this thin cell's gap is wider or its own atoms hold it."], "conventions": "Edges, levels and orbitals count from each functional's own valence edge of GaN, where that layer comes nearest to the defect. A formation energy has the Fermi level there, and exchanges atoms with α-Ga. A solid element has its r²SCAN structure, a dense k-mesh, and no spin unless it's Cr, Mn, Fe, Co or Ni. A hybrid's energy for a metal is a doubtful zero, as the program often warned there of an unstable state, and its search lowered Co and Ni by 0.1 to 0.3 eV an atom. Atoms keep their numbers in the clean stack. The near atoms' places count from the defect's centre, with z across the layers. Each is at its periodic image nearest that, so a bond may cross the cell's edge. An IAO charge is an atom's charge in our DFT code's intrinsic atomic orbitals. A distortion includes any shift of whole layers against each other, which so small a cell can exaggerate.", "the_site_in_the_clean_stack_in_HSE06": {"atoms": [{"atom": "Ga285", "bonds_angstrom": ["N 1.959", "N 1.959", "N 1.959", "N 1.969"], "bond_angles_degrees": [107.6, 108.6, 108.6, 108.7, 111.7, 111.7], "iao_charge": 0.84}], "distances_between_its_neighbours_angstrom": [3.17, 3.18, 3.18, 3.18, 3.25, 3.25]}, "band_edges_eV": {"HSE06": {"GaN": {"valence": 0.0, "conduction": 3.21}, "Al₀.₅Ga₀.₅N": {"valence": -0.41, "conduction": 3.73}}, "HISS": {"GaN": {"valence": 0.0, "conduction": 4.06}, "Al₀.₅Ga₀.₅N": {"valence": -0.46, "conduction": 4.6}}, "TASK": {"GaN": {"valence": 0.0, "conduction": 3.11}, "Al₀.₅Ga₀.₅N": {"valence": -0.43, "conduction": 3.74}}, "r²SCAN": {"GaN": {"valence": 0.0, "conduction": 2.36}, "Al₀.₅Ga₀.₅N": {"valence": -0.4, "conduction": 2.95}}, "G₀W₀ from HSE06, in the bulk crystal, on HSE06's scale, with no like correction to the defect's levels": {"known_error": "G₀W₀'s edges aren't shown to be better than the hybrids'. It has no vertex terms or vibrations, its gap of Si is 1.41 eV, or 26% over the 1.12 measured at room temperature, and a start from r²SCAN made seven crystals' gaps 6 to 15% narrower.", "GaN": {"valence": -0.8, "conduction": 3.11}, "Al₀.₅Ga₀.₅N": {"valence": -1.28, "conduction": 3.71}}}, "lowest held charges as the Fermi level rises through the gap of GaN": {"HSE06": ["+3", "0", "−1", "−2", "−3"], "HISS": ["+4", "+3", "+1", "0", "−1", "−2", "−3"], "TASK": ["0", "−1", "−2", "−3"], "r²SCAN": ["0", "−1", "−2", "−3"]}, "charge_transition_levels": [{"charges": "+4/+3", "eV": {"HSE06": -0.12, "HISS": 0.3, "TASK": -0.72, "r²SCAN": -0.64}, "against GaN": {"under the valence edge": ["HSE06", "TASK", "r²SCAN"], "in the gap": ["HISS"]}, "in_HSE06": {"both_charges_can_be_the_lowest": true, "mass_weighted_distortion_angstrom_root_u": 1.9, "from the edges of GaN, eV": {"over_valence": -0.12, "under_conduction": 3.33}, "from the edges of Al₀.₅Ga₀.₅N, eV": {"over_valence": 0.29, "under_conduction": 3.85}, "at the fixed atoms of charge +4": {"vertical_level_eV": 0.65, "relaxation_energy_eV": 0.77}, "eV in a cell of twice the area": -0.14}}, {"charges": "+3/+2", "eV": {"HSE06": 0.86, "HISS": 1.18, "TASK": 0.26, "r²SCAN": 0.24}, "against GaN": {"in the gap": ["HSE06", "HISS", "TASK", "r²SCAN"]}, "in_HSE06": {"both_charges_can_be_the_lowest": false, "mass_weighted_distortion_angstrom_root_u": 4.2, "note": "The two charges differ in their bonds, so the distortion and any relaxation energy include that rebonding, which may have a barrier.", "from the edges of GaN, eV": {"over_valence": 0.86, "under_conduction": 2.35}, "from the edges of Al₀.₅Ga₀.₅N, eV": {"over_valence": 1.27, "under_conduction": 2.88}, "at the fixed atoms of charge +3": {"vertical_level_eV": 1.97, "relaxation_energy_eV": 1.11}, "at the fixed atoms of charge +2": {"vertical_level_eV": -0.4, "relaxation_energy_eV": 1.26}, "eV in a cell of twice the area": 0.84}}, {"charges": "+3/0", "eV": {"HSE06": 0.53, "HISS": 0.78, "TASK": -0.23, "r²SCAN": -0.23}, "against GaN": {"in the gap": ["HSE06", "HISS"], "under the valence edge": ["TASK", "r²SCAN"]}, "in_HSE06": {"both_charges_can_be_the_lowest": true, "mass_weighted_distortion_angstrom_root_u": 11.3, "note": "The two charges differ in their bonds, so the distortion and any relaxation energy include that rebonding, which may have a barrier.", "from the edges of GaN, eV": {"over_valence": 0.53, "under_conduction": 2.68}, "from the edges of Al₀.₅Ga₀.₅N, eV": {"over_valence": 0.94, "under_conduction": 3.2}, "eV in a cell of twice the area": 0.49}}, {"charges": "+2/+1", "eV": {"HSE06": 0.21, "HISS": -0.07, "TASK": -0.79, "r²SCAN": -0.79}, "against GaN": {"in the gap": ["HSE06"], "under the valence edge": ["HISS", "TASK", "r²SCAN"]}, "in_HSE06": {"both_charges_can_be_the_lowest": false, "mass_weighted_distortion_angstrom_root_u": 10.6, "note": "The two charges differ in their bonds, so the distortion and any relaxation energy include that rebonding, which may have a barrier.", "from the edges of GaN, eV": {"over_valence": 0.21, "under_conduction": 3.01}, "from the edges of Al₀.₅Ga₀.₅N, eV": {"over_valence": 0.62, "under_conduction": 3.53}, "at the fixed atoms of charge +2": {"vertical_level_eV": 2.69, "relaxation_energy_eV": 2.48}, "eV in a cell of twice the area": 0.09}}, {"charges": "+1/0", "eV": {"HSE06": 0.52, "HISS": 1.23, "TASK": -0.17, "r²SCAN": -0.15}, "against GaN": {"in the gap": ["HSE06", "HISS"], "under the valence edge": ["TASK", "r²SCAN"]}, "in_HSE06": {"both_charges_can_be_the_lowest": false, "mass_weighted_distortion_angstrom_root_u": 1.3, "from the edges of GaN, eV": {"over_valence": 0.52, "under_conduction": 2.69}, "from the edges of Al₀.₅Ga₀.₅N, eV": {"over_valence": 0.94, "under_conduction": 3.21}, "at the fixed atoms of charge +1": {"vertical_level_eV": 0.91, "relaxation_energy_eV": 0.39}, "at the fixed atoms of charge 0": {"vertical_level_eV": 0.14, "relaxation_energy_eV": 0.38}, "eV in a cell of twice the area": 0.52}}, {"charges": "0/−1", "eV": {"HSE06": 1.23, "HISS": 1.5, "TASK": 0.67, "r²SCAN": 0.76}, "against GaN": {"in the gap": ["HSE06", "HISS", "TASK", "r²SCAN"]}, "in_HSE06": {"both_charges_can_be_the_lowest": true, "mass_weighted_distortion_angstrom_root_u": 1.8, "from the edges of GaN, eV": {"over_valence": 1.23, "under_conduction": 1.98}, "from the edges of Al₀.₅Ga₀.₅N, eV": {"over_valence": 1.65, "under_conduction": 2.5}, "at the fixed atoms of charge 0": {"vertical_level_eV": 1.9, "relaxation_energy_eV": 0.66}, "at the fixed atoms of charge −1": {"vertical_level_eV": 0.65, "relaxation_energy_eV": 0.58}, "eV in a cell of twice the area": 1.22}}, {"charges": "−1/−2", "eV": {"HSE06": 1.66, "HISS": 2.07, "TASK": 1.14, "r²SCAN": 1.2}, "against GaN": {"in the gap": ["HSE06", "HISS", "TASK", "r²SCAN"]}, "in_HSE06": {"both_charges_can_be_the_lowest": true, "mass_weighted_distortion_angstrom_root_u": 1.5, "from the edges of GaN, eV": {"over_valence": 1.66, "under_conduction": 1.55}, "from the edges of Al₀.₅Ga₀.₅N, eV": {"over_valence": 2.07, "under_conduction": 2.07}, "at the fixed atoms of charge −1": {"vertical_level_eV": 2.27, "relaxation_energy_eV": 0.61}, "at the fixed atoms of charge −2": {"vertical_level_eV": 1.1, "relaxation_energy_eV": 0.56}, "eV in a cell of twice the area": 1.7}}, {"charges": "−2/−3", "eV": {"HSE06": 2.02, "HISS": 2.49, "TASK": 1.49, "r²SCAN": 1.54}, "against GaN": {"in the gap": ["HSE06", "HISS", "TASK", "r²SCAN"]}, "in_HSE06": {"both_charges_can_be_the_lowest": true, "mass_weighted_distortion_angstrom_root_u": 1.5, "from the edges of GaN, eV": {"over_valence": 2.02, "under_conduction": 1.19}, "from the edges of Al₀.₅Ga₀.₅N, eV": {"over_valence": 2.43, "under_conduction": 1.71}, "at the fixed atoms of charge −2": {"vertical_level_eV": 2.8, "relaxation_energy_eV": 0.78}, "at the fixed atoms of charge −3": {"vertical_level_eV": 1.41, "relaxation_energy_eV": 0.61}, "eV in a cell of twice the area": 2.01}}], "U = E(q+1) + E(q−1) − 2E(q), in eV, by q": {"+3": {"HSE06": 0.98, "HISS": 0.88, "TASK": 0.98, "r²SCAN": 0.88}, "+2": {"HSE06": -0.65, "HISS": -1.25, "TASK": -1.05, "r²SCAN": -1.02}, "+1": {"HSE06": 0.32, "HISS": 1.3, "TASK": 0.61, "r²SCAN": 0.64}, "0": {"HSE06": 0.71, "HISS": 0.28, "TASK": 0.84, "r²SCAN": 0.91}, "−1": {"HSE06": 0.43, "HISS": 0.57, "TASK": 0.47, "r²SCAN": 0.44}, "−2": {"HSE06": 0.36, "HISS": 0.42, "TASK": 0.35, "r²SCAN": 0.34}}, "charge_states": [{"charge": "+4", "formation_energy_eV": {"HSE06": 6.37, "HISS": 5.45, "r²SCAN": 8.76}, "in_HSE06": {"net_spin_moment_mu_B": 1, "atoms": [{"atom": "N301", "bonds_angstrom": {"N257": 1.263, "Al311": 1.996, "Al305": 2.12}, "bond_angles_degrees": [110.9, 116.9, 119.2], "iao_charge": -0.42, "iao_charge_in_the_clean_stack": -0.96}, {"atom": "N257", "bonds_angstrom": {"N301": 1.263, "N263": 1.404}, "bond_angles_degrees": [120.1], "iao_charge": 0.07, "iao_charge_in_the_clean_stack": -0.97}, {"atom": "N263", "bonds_angstrom": {"N257": 1.404, "Al275": 2.011, "Al247": 2.062, "Ga283": 2.096}, "bond_angles_degrees": [98.9, 101.4, 104.7, 108.2, 120.2, 121.9], "iao_charge": -0.6, "iao_charge_in_the_clean_stack": -0.97}, {"atom": "N266", "bonds_angstrom": {"Al274": 1.887, "Al278": 1.895, "Ga250": 1.959}, "bond_angles_degrees": [113.1, 113.6, 120.7], "iao_charge": -0.68, "iao_charge_in_the_clean_stack": -0.96}, {"atom": "Al241", "bonds_angstrom": {"N237": 1.842, "N229": 1.842, "N233": 1.843, "N193": 2.248}, "bond_angles_degrees": [91.5, 95.0, 95.2, 118.6, 119.4, 120.6], "iao_charge": 1.12, "iao_charge_in_the_clean_stack": 1.08}, {"atom": "Al277", "bonds_angstrom": {"N293": 1.817, "N271": 1.819, "N265": 1.823}, "bond_angles_degrees": [115.3, 115.8, 123.1], "iao_charge": 1.13, "iao_charge_in_the_clean_stack": 1.08}, {"atom": "Ga281", "bonds_angstrom": {"N261": 1.87, "N270": 1.872, "N297": 1.88}, "bond_angles_degrees": [115.8, 115.9, 122.1], "iao_charge": 0.91, "iao_charge_in_the_clean_stack": 0.84}, {"atom": "Ga314", "bonds_angstrom": {"N10": 1.865, "N294": 1.873, "N290": 1.881}, "bond_angles_degrees": [117.0, 117.2, 118.7], "iao_charge": 0.91, "iao_charge_in_the_clean_stack": 0.85}], "distances_across_the_defect_angstrom": {"N301–N257": 1.26, "N257–N263": 1.4, "N301–N263": 2.31, "N257–N266": 2.96, "N301–N266": 3.41, "N263–N266": 3.41}, "new_bonds_angstrom": {"N193–Al241": 2.25, "N257–N263": 1.4, "N257–N301": 1.26}, "broken_bonds_angstrom": {"Al241–N257": 3.93, "N257–Al277": 3.06, "N257–Ga281": 3.8, "N301–Ga314": 2.97}, "largest_move_of_a_host_atom_angstrom": {"within 5 Å": 2.0, "beyond": 0.18}, "hirshfeld_spins": {"N266": 0.74}, "hyperfine_couplings_MHz": [{"atom": "N266", "isotope": "N-14", "isotropic": 28.2, "principal_values": [-10.8, -10.1, 105.4]}, {"atom": "Ga250", "isotope": "Ga-69", "isotropic": -93.5, "principal_values": [-98.8, -94.9, -86.7]}, {"atom": "Al274", "isotope": "Al-27", "isotropic": -32.2, "principal_values": [-34.0, -33.1, -29.6]}, {"atom": "Al278", "isotope": "Al-27", "isotropic": -30.8, "principal_values": [-32.6, -31.7, -28.1]}], "localised_orbitals": [{"eV": 0.48, "spin": "down", "filling": 0.0, "share_on_the_near_atoms": 0.83, "largest_shares": {"N266": 0.66}}, {"eV": 1.32, "spin": "up", "filling": 0.0, "share_on_the_near_atoms": 0.83, "largest_shares": {"N257": 0.33, "N301": 0.24, "N263": 0.08, "Ga314": 0.07}}, {"eV": 1.35, "spin": "down", "filling": 0.0, "share_on_the_near_atoms": 0.83, "largest_shares": {"N257": 0.32, "N301": 0.23, "N263": 0.07, "Ga314": 0.07}}], "included_correction_for_periodic_images_eV": 1.43, "near_atoms_angstrom": {"N257": [-0.46, -0.5, 0.2], "N301": [-0.33, -0.4, 1.45], "N263": [-0.09, -1.68, -0.46], "N266": [1.87, 1.1, -0.67], "Al247": [-0.02, -1.75, -2.52], "Al305": [-1.67, 0.91, 2.46], "N237": [0.0, 0.03, -3.12], "Ga283": [1.65, -2.74, 0.05], "Ga250": [1.62, 0.97, -2.61], "Al311": [0.0, -2.05, 2.53], "Al278": [3.26, 0.0, -0.01], "Al275": [-1.68, -2.81, 0.04], "Al274": [1.64, 2.85, -0.01], "Ga314": [1.94, 1.1, 2.63], "Ga281": [-1.57, 3.13, 0.07], "Al277": [-3.5, -0.21, 0.1], "N297": [-1.6, 2.71, 1.9], "N293": [-3.18, -0.02, 1.87], "N271": [-3.18, -1.86, -0.59], "N290": [1.65, 2.8, 1.88], "Al241": [-1.58, 0.96, -3.27], "N294": [3.26, 0.0, 1.88], "N270": [0.07, 3.75, -0.6], "N233": [-1.61, 2.79, -3.13], "N229": [-3.17, 0.02, -3.19], "N10": [1.61, 0.91, 4.45], "N265": [-4.73, 0.94, -0.6], "N261": [-3.21, 3.65, -0.67], "N193": [-1.61, 0.93, -5.52]}}, "change of HSE06's formation energy in a cell of twice the area, eV": 0.15, "higher_forms_without_the_electronic_search": {"r²SCAN": [{"eV_higher": 0.18, "net_spin_moment_mu_B": 1, "new_bonds_angstrom": {"N193–Al241": 2.27, "N257–N266": 1.41, "N257–N301": 1.27}, "broken_bonds_angstrom": {"Al241–N257": 3.93, "N257–Al277": 3.84, "N257–Ga281": 3.08, "N301–Al311": 2.88}}, {"eV_higher": 0.55, "net_spin_moment_mu_B": 1, "new_bonds_angstrom": {"N193–Al241": 2.28, "N199–Al247": 2.3, "N257–N263": 1.13}, "broken_bonds_angstrom": {"Al241–N257": 2.9, "Al247–N263": 3.47, "N257–Ga281": 2.4, "N263–Al275": 3.37, "N263–Ga283": 3.79}}]}}, {"charge": "+3", "formation_energy_eV": {"HSE06": 6.24, "HISS": 5.75, "r²SCAN": 8.12}, "in_HSE06": {"net_spin_moment_mu_B": 0, "atoms": [{"atom": "N301", "bonds_angstrom": {"N257": 1.262, "Al311": 1.983, "Al305": 2.085}, "bond_angles_degrees": [112.2, 116.1, 118.7], "iao_charge": -0.42, "iao_charge_in_the_clean_stack": -0.96}, {"atom": "N257", "bonds_angstrom": {"N301": 1.262, "N263": 1.407}, "bond_angles_degrees": [120.0], "iao_charge": 0.1, "iao_charge_in_the_clean_stack": -0.97}, {"atom": "N263", "bonds_angstrom": {"N257": 1.407, "Al275": 1.993, "Al247": 2.06, "Ga283": 2.094}, "bond_angles_degrees": [97.7, 100.7, 105.3, 108.9, 120.2, 122.7], "iao_charge": -0.6, "iao_charge_in_the_clean_stack": -0.97}, {"atom": "N266", "bonds_angstrom": {"Al274": 1.806, "Al278": 1.814, "Ga250": 1.876}, "bond_angles_degrees": [109.6, 109.9, 117.9], "iao_charge": -1.07, "iao_charge_in_the_clean_stack": -0.96}, {"atom": "Al241", "bonds_angstrom": {"N237": 1.831, "N233": 1.843, "N229": 1.844, "N193": 2.313}, "bond_angles_degrees": [90.1, 93.8, 93.9, 119.0, 119.1, 121.2], "iao_charge": 1.12, "iao_charge_in_the_clean_stack": 1.08}, {"atom": "Al277", "bonds_angstrom": {"N293": 1.819, "N271": 1.82, "N265": 1.823}, "bond_angles_degrees": [114.6, 115.9, 122.8], "iao_charge": 1.13, "iao_charge_in_the_clean_stack": 1.08}, {"atom": "Ga281", "bonds_angstrom": {"N270": 1.866, "N261": 1.878, "N297": 1.885}, "bond_angles_degrees": [114.7, 116.3, 122.3], "iao_charge": 0.91, "iao_charge_in_the_clean_stack": 0.84}, {"atom": "Ga314", "bonds_angstrom": {"N294": 1.868, "N290": 1.877, "N10": 1.885}, "bond_angles_degrees": [115.8, 115.9, 119.8], "iao_charge": 0.91, "iao_charge_in_the_clean_stack": 0.85}], "distances_across_the_defect_angstrom": {"N301–N257": 1.26, "N257–N263": 1.41, "N301–N263": 2.31, "N257–N266": 2.88, "N301–N266": 3.3, "N263–N266": 3.32}, "new_bonds_angstrom": {"N193–Al241": 2.31, "N257–N263": 1.41, "N257–N301": 1.26}, "broken_bonds_angstrom": {"Al241–N257": 3.89, "N257–Al277": 2.98, "N257–Ga281": 3.78, "N301–Ga314": 2.97}, "largest_move_of_a_host_atom_angstrom": {"within 5 Å": 1.98, "beyond": 0.16}, "localised_orbitals": [{"eV": -0.64, "spin": "both", "filling": 1.0, "share_on_the_near_atoms": 0.78, "largest_shares": {"N266": 0.62}}, {"eV": 1.73, "spin": "both", "filling": 0.0, "share_on_the_near_atoms": 0.83, "largest_shares": {"N257": 0.33, "N301": 0.23, "Ga314": 0.07, "N263": 0.07}}, {"eV": 2.34, "spin": "both", "filling": 0.0, "share_on_the_near_atoms": 0.58, "largest_shares": {"Ga281": 0.27, "Al277": 0.13, "N257": 0.07, "Al241": 0.05}}], "included_correction_for_periodic_images_eV": 0.77, "near_atoms_angstrom": {"N257": [-0.52, -0.51, 0.22], "N301": [-0.36, -0.41, 1.47], "N263": [-0.12, -1.68, -0.44], "N266": [1.77, 1.04, -0.6], "Al247": [-0.02, -1.73, -2.5], "Al305": [-1.66, 0.9, 2.45], "Ga250": [1.63, 0.98, -2.47], "N237": [0.0, 0.03, -3.12], "Ga283": [1.64, -2.71, 0.05], "Al278": [3.19, 0.06, -0.04], "Al274": [1.65, 2.76, -0.04], "Al311": [0.0, -2.04, 2.52], "Al275": [-1.68, -2.82, 0.04], "Ga314": [1.93, 1.1, 2.58], "Ga281": [-1.55, 3.12, 0.06], "Al277": [-3.48, -0.21, 0.1], "N297": [-1.6, 2.7, 1.9], "N293": [-3.19, -0.02, 1.88], "Al241": [-1.57, 0.95, -3.23], "N271": [-3.19, -1.87, -0.59], "N290": [1.66, 2.82, 1.88], "N294": [3.27, 0.01, 1.88], "N270": [0.08, 3.75, -0.6], "N233": [-1.61, 2.79, -3.12], "N229": [-3.16, 0.02, -3.19], "N10": [1.61, 0.91, 4.43], "N265": [-4.72, 0.94, -0.6], "N261": [-3.2, 3.65, -0.67], "N193": [-1.61, 0.93, -5.54]}}, "change of HSE06's formation energy in a cell of twice the area, eV": 0.13, "higher_forms_without_the_electronic_search": {"r²SCAN": [{"eV_higher": 0.32, "net_spin_moment_mu_B": 0, "new_bonds_angstrom": {"N193–Al241": 2.3, "N257–N263": 1.6, "N257–N266": 1.61, "N257–N301": 1.57}, "broken_bonds_angstrom": {"Al241–N257": 3.87, "N257–Al277": 3.64, "N257–Ga281": 3.62}}]}}, {"charge": "+2", "formation_energy_eV": {"HSE06": 7.1, "HISS": 6.93, "r²SCAN": 8.36}, "in_HSE06": {"net_spin_moment_mu_B": 1, "atoms": [{"atom": "N301", "bonds_angstrom": {"N257": 1.424, "Al311": 1.944, "Al305": 1.999, "Ga314": 2.242}, "bond_angles_degrees": [99.6, 104.0, 106.2, 109.6, 111.1, 125.6], "iao_charge": -0.6, "iao_charge_in_the_clean_stack": -0.96}, {"atom": "N257", "bonds_angstrom": {"N301": 1.424, "N263": 1.458}, "bond_angles_degrees": [119.2], "iao_charge": -0.06, "iao_charge_in_the_clean_stack": -0.97}, {"atom": "N263", "bonds_angstrom": {"N257": 1.458, "Al275": 1.957, "Al247": 2.057, "Ga283": 2.061}, "bond_angles_degrees": [98.2, 99.7, 104.3, 108.9, 120.6, 123.5], "iao_charge": -0.62, "iao_charge_in_the_clean_stack": -0.97}, {"atom": "N266", "bonds_angstrom": {"Al274": 1.807, "Al278": 1.817, "Ga250": 1.866}, "bond_angles_degrees": [110.2, 110.8, 119.2], "iao_charge": -1.06, "iao_charge_in_the_clean_stack": -0.96}, {"atom": "Al241", "bonds_angstrom": {"N237": 1.828, "N233": 1.841, "N229": 1.841}, "bond_angles_degrees": [119.1, 119.2, 121.4], "iao_charge": 1.12, "iao_charge_in_the_clean_stack": 1.08}, {"atom": "Al277", "bonds_angstrom": {"N293": 1.817, "N271": 1.824, "N265": 1.844}, "bond_angles_degrees": [113.2, 116.7, 119.8], "iao_charge": 1.11, "iao_charge_in_the_clean_stack": 1.08}, {"atom": "Ga281", "bonds_angstrom": {"N270": 1.871, "N297": 1.88, "N261": 1.883}, "bond_angles_degrees": [114.6, 117.6, 121.0], "iao_charge": 0.9, "iao_charge_in_the_clean_stack": 0.84}], "distances_across_the_defect_angstrom": {"N301–N257": 1.42, "N257–N263": 1.46, "N301–N263": 2.49, "N257–N266": 2.9, "N301–N266": 3.26, "N263–N266": 3.32}, "new_bonds_angstrom": {"N257–N263": 1.46, "N257–N301": 1.42}, "broken_bonds_angstrom": {"Al241–N257": 3.89, "N257–Al277": 2.88, "N257–Ga281": 3.7}, "largest_move_of_a_host_atom_angstrom": {"within 5 Å": 1.96, "beyond": 0.15}, "hirshfeld_spins": {"N257": 0.58, "N263": 0.1, "N301": 0.1}, "hyperfine_couplings_MHz": [{"atom": "Ga314", "isotope": "Ga-69", "isotropic": 179.6, "principal_values": [164.3, 164.6, 210.0]}, {"atom": "N257", "isotope": "N-14", "isotropic": 53.6, "principal_values": [15.7, 16.0, 129.2]}, {"atom": "Al275", "isotope": "Al-27", "isotropic": 47.7, "principal_values": [44.2, 44.8, 54.1]}, {"atom": "Al311", "isotope": "Al-27", "isotropic": 19.5, "principal_values": [16.7, 17.4, 24.6]}], "localised_orbitals": [{"eV": -0.43, "spin": "up", "filling": 1.0, "share_on_the_near_atoms": 0.77, "largest_shares": {"N266": 0.33, "N257": 0.13, "N301": 0.13, "N263": 0.07}}, {"eV": -0.28, "spin": "down", "filling": 1.0, "share_on_the_near_atoms": 0.79, "largest_shares": {"N266": 0.63}}, {"eV": -0.18, "spin": "up", "filling": 1.0, "share_on_the_near_atoms": 0.81, "largest_shares": {"N266": 0.31, "N257": 0.24, "N301": 0.08, "N263": 0.07}}, {"eV": 2.55, "spin": "up", "filling": 0.0, "share_on_the_near_atoms": 0.57, "largest_shares": {"Ga281": 0.25, "Al277": 0.15, "N257": 0.07, "Al241": 0.07}}, {"eV": 2.57, "spin": "down", "filling": 0.0, "share_on_the_near_atoms": 0.74, "largest_shares": {"N257": 0.31, "Ga281": 0.1, "Al277": 0.09, "N263": 0.06}}, {"eV": 2.58, "spin": "down", "filling": 0.0, "share_on_the_near_atoms": 0.69, "largest_shares": {"N257": 0.24, "Ga281": 0.16, "Al277": 0.08, "Al241": 0.04}}], "included_correction_for_periodic_images_eV": 0.34, "near_atoms_angstrom": {"N257": [-0.52, -0.43, 0.29], "N301": [-0.16, -0.24, 1.65], "N263": [-0.1, -1.65, -0.4], "N266": [1.81, 1.06, -0.61], "Al247": [-0.01, -1.72, -2.45], "Ga314": [1.63, 0.9, 2.38], "Al305": [-1.61, 0.86, 2.47], "N237": [0.01, 0.04, -3.12], "Ga250": [1.65, 0.98, -2.46], "Ga283": [1.63, -2.67, 0.06], "Al311": [-0.01, -1.97, 2.53], "Al278": [3.21, 0.05, -0.04], "Al275": [-1.64, -2.77, 0.06], "Al274": [1.66, 2.77, -0.04], "Al277": [-3.38, -0.19, 0.11], "Ga281": [-1.54, 3.12, 0.08], "N297": [-1.61, 2.7, 1.91], "Al241": [-1.56, 0.96, -3.2], "N293": [-3.18, -0.02, 1.91], "N271": [-3.18, -1.87, -0.58], "N270": [0.08, 3.76, -0.6], "N229": [-3.15, 0.03, -3.18], "N233": [-1.6, 2.8, -3.13], "N265": [-4.67, 0.93, -0.58], "N261": [-3.19, 3.66, -0.66]}}, "change of HSE06's formation energy in a cell of twice the area, eV": 0.11, "higher_forms_without_the_electronic_search": {"r²SCAN": [{"eV_higher": 0.07, "net_spin_moment_mu_B": 1, "new_bonds_angstrom": {"N257–N266": 1.48, "N257–N301": 1.46}, "broken_bonds_angstrom": {"Al241–N257": 3.88, "N257–Al277": 3.73, "N257–Ga281": 2.99}}, {"eV_higher": 0.37, "net_spin_moment_mu_B": 1, "new_bonds_angstrom": {"N257–N263": 1.27}, "broken_bonds_angstrom": {"N257–Ga281": 3.41, "N263–Ga283": 3.38}}]}}, {"charge": "+1", "formation_energy_eV": {"HSE06": 7.31, "HISS": 6.85, "r²SCAN": 7.58}, "in_HSE06": {"net_spin_moment_mu_B": 0, "atoms": [{"atom": "N301", "bonds_angstrom": {"Al311": 1.917, "Al305": 1.919, "Ga314": 1.964}, "bond_angles_degrees": [115.7, 115.9, 117.8], "iao_charge": -0.67, "iao_charge_in_the_clean_stack": -0.96}, {"atom": "N257", "bonds_angstrom": {"Al277": 1.897, "Al241": 1.899, "Ga281": 1.945}, "bond_angles_degrees": [114.0, 116.7, 117.0], "iao_charge": -0.68, "iao_charge_in_the_clean_stack": -0.97}, {"atom": "N263", "bonds_angstrom": {"Al275": 1.898, "Al247": 1.901, "Ga283": 1.946}, "bond_angles_degrees": [113.9, 116.7, 117.2], "iao_charge": -0.68, "iao_charge_in_the_clean_stack": -0.97}, {"atom": "N266", "bonds_angstrom": {"Al274": 1.902, "Al278": 1.902, "Ga250": 1.955}, "bond_angles_degrees": [113.6, 113.6, 120.8], "iao_charge": -0.68, "iao_charge_in_the_clean_stack": -0.96}], "distances_across_the_defect_angstrom": {"N301–N263": 3.56, "N301–N257": 3.57, "N301–N266": 3.57, "N257–N263": 3.61, "N257–N266": 3.7, "N263–N266": 3.7}, "largest_move_of_a_host_atom_angstrom": {"within 5 Å": 0.29, "beyond": 0.03}, "hirshfeld_spins": {"N257": 0.74, "N266": -0.74, "N263": -0.74, "N301": 0.74}, "localised_orbitals": [{"eV": 1.08, "spin": "down", "filling": 0.0, "share_on_the_near_atoms": 0.81, "largest_shares": {"N257": 0.37, "N301": 0.32}}, {"eV": 1.12, "spin": "up", "filling": 0.0, "share_on_the_near_atoms": 0.82, "largest_shares": {"N263": 0.36, "N266": 0.33}}, {"eV": 1.52, "spin": "up", "filling": 0.0, "share_on_the_near_atoms": 0.83, "largest_shares": {"N266": 0.38, "N263": 0.35}}], "included_correction_for_periodic_images_eV": 0.1, "near_atoms_angstrom": {"N301": [-0.02, -0.01, 2.18], "N263": [-0.03, -2.1, -0.71], "N257": [-1.83, 1.03, -0.72], "N266": [1.87, 1.08, -0.65], "N237": [-0.02, -0.01, -3.08], "Ga314": [1.65, 0.95, 2.53], "Al305": [-1.64, 0.95, 2.55], "Al311": [0.01, -1.89, 2.56], "Al247": [0.0, -1.84, -2.6], "Ga250": [1.61, 0.93, -2.58], "Al241": [-1.6, 0.93, -2.6], "Ga283": [1.64, -2.77, 0.02], "Ga281": [-1.59, 2.81, 0.02], "Al277": [-3.23, -0.03, 0.02], "Al275": [-1.64, -2.78, 0.03], "Al278": [3.26, -0.02, 0.02], "Al274": [1.61, 2.84, 0.02]}}, "change of HSE06's formation energy in a cell of twice the area, eV": 0.0, "higher_forms_without_the_electronic_search": {"HSE06": [{"eV_higher": 0.05, "net_spin_moment_mu_B": 4}], "r²SCAN": [{"eV_higher": 0.06, "net_spin_moment_mu_B": 4}, {"eV_higher": 1.47, "net_spin_moment_mu_B": 0}, {"eV_higher": 1.87, "net_spin_moment_mu_B": 0, "new_bonds_angstrom": {"N257–N263": 1.59, "N257–N301": 1.53}, "broken_bonds_angstrom": {"Al241–N257": 3.69, "N257–Ga281": 3.6}}]}}, {"charge": "0", "formation_energy_eV": {"HSE06": 7.83, "HISS": 8.08, "r²SCAN": 7.43}, "in_HSE06": {"net_spin_moment_mu_B": 3, "atoms": [{"atom": "N301", "bonds_angstrom": {"Al305": 1.889, "Al311": 1.889, "Ga314": 1.936}, "bond_angles_degrees": [115.0, 115.1, 117.3], "iao_charge": -0.78, "iao_charge_in_the_clean_stack": -0.96}, {"atom": "N257", "bonds_angstrom": {"Al277": 1.873, "Al241": 1.874, "Ga281": 1.923}, "bond_angles_degrees": [112.9, 115.7, 116.2], "iao_charge": -0.78, "iao_charge_in_the_clean_stack": -0.97}, {"atom": "N263", "bonds_angstrom": {"Al275": 1.874, "Al247": 1.875, "Ga283": 1.923}, "bond_angles_degrees": [113.0, 115.8, 116.3], "iao_charge": -0.77, "iao_charge_in_the_clean_stack": -0.97}, {"atom": "N266", "bonds_angstrom": {"Al278": 1.884, "Al274": 1.885, "Ga250": 1.933}, "bond_angles_degrees": [113.1, 113.1, 120.3], "iao_charge": -0.74, "iao_charge_in_the_clean_stack": -0.96}], "distances_across_the_defect_angstrom": {"N301–N257": 3.46, "N301–N263": 3.46, "N301–N266": 3.49, "N257–N263": 3.51, "N257–N266": 3.62, "N263–N266": 3.62}, "largest_move_of_a_host_atom_angstrom": {"within 5 Å": 0.25, "beyond": 0.02}, "hirshfeld_spins": {"N266": 0.64, "N263": 0.59, "N257": 0.58, "N301": 0.57}, "hyperfine_couplings_MHz": [{"atom": "N266", "isotope": "N-14", "isotropic": 10.4, "principal_values": [-0.9, -0.8, 32.8]}, {"atom": "N263", "isotope": "N-14", "isotropic": 10.9, "principal_values": [0.4, 0.6, 31.5]}, {"atom": "N257", "isotope": "N-14", "isotropic": 10.9, "principal_values": [0.6, 0.8, 31.4]}, {"atom": "N301", "isotope": "N-14", "isotropic": 10.8, "principal_values": [0.6, 0.8, 31.0]}], "localised_orbitals": [{"eV": 0.32, "spin": "down", "filling": 1.0, "share_on_the_near_atoms": 0.77, "largest_shares": {"N301": 0.19, "N257": 0.18, "N263": 0.17, "N266": 0.12}}, {"eV": 1.64, "spin": "down", "filling": 0.0, "share_on_the_near_atoms": 0.84, "largest_shares": {"N257": 0.25, "N263": 0.24, "N266": 0.2, "N301": 0.04}}, {"eV": 1.69, "spin": "down", "filling": 0.0, "share_on_the_near_atoms": 0.83, "largest_shares": {"N263": 0.28, "N257": 0.23, "N266": 0.16, "N301": 0.07}}, {"eV": 1.78, "spin": "down", "filling": 0.0, "share_on_the_near_atoms": 0.83, "largest_shares": {"N301": 0.42, "N266": 0.23}}], "included_correction_for_periodic_images_eV": 0.0, "near_atoms_angstrom": {"N301": [-0.03, -0.01, 2.12], "N257": [-1.78, 1.0, -0.68], "N263": [-0.03, -2.04, -0.69], "N266": [1.84, 1.06, -0.63], "N237": [-0.02, -0.01, -3.1], "Ga314": [1.62, 0.94, 2.5], "Al311": [0.0, -1.86, 2.52], "Al305": [-1.61, 0.94, 2.52], "Al241": [-1.58, 0.92, -2.55], "Al247": [0.0, -1.83, -2.55], "Ga250": [1.6, 0.93, -2.55], "Ga283": [1.61, -2.75, 0.02], "Al277": [-3.19, -0.01, 0.02], "Al275": [-1.61, -2.76, 0.02], "Ga281": [-1.58, 2.78, 0.02], "Al278": [3.24, -0.02, 0.02], "Al274": [1.6, 2.82, 0.02]}}, "change of HSE06's formation energy in a cell of twice the area, eV": 0.0, "higher_forms_without_the_electronic_search": {"HSE06": [{"eV_higher": 0.08, "net_spin_moment_mu_B": 1}], "r²SCAN": [{"eV_higher": 0.14, "net_spin_moment_mu_B": 1}]}}, {"charge": "−1", "formation_energy_eV": {"HSE06": 9.06, "HISS": 9.58, "r²SCAN": 8.19}, "in_HSE06": {"net_spin_moment_mu_B": 2, "atoms": [{"atom": "N301", "bonds_angstrom": {"Al305": 1.896, "Al311": 1.898, "Ga314": 1.945}, "bond_angles_degrees": [116.5, 116.5, 118.7], "iao_charge": -0.69, "iao_charge_in_the_clean_stack": -0.96}, {"atom": "N257", "bonds_angstrom": {"Al277": 1.882, "Al241": 1.887, "Ga281": 1.933}, "bond_angles_degrees": [113.7, 116.7, 118.4], "iao_charge": -0.69, "iao_charge_in_the_clean_stack": -0.97}, {"atom": "N263", "bonds_angstrom": {"Al275": 1.807, "Al247": 1.818, "Ga283": 1.87}, "bond_angles_degrees": [110.5, 114.8, 115.8], "iao_charge": -1.03, "iao_charge_in_the_clean_stack": -0.97}, {"atom": "N266", "bonds_angstrom": {"Al274": 1.811, "Al278": 1.818, "Ga250": 1.873}, "bond_angles_degrees": [110.3, 111.1, 119.8], "iao_charge": -1.04, "iao_charge_in_the_clean_stack": -0.96}], "distances_across_the_defect_angstrom": {"N301–N263": 3.46, "N301–N266": 3.46, "N257–N263": 3.51, "N263–N266": 3.55, "N301–N257": 3.56, "N257–N266": 3.61}, "largest_move_of_a_host_atom_angstrom": {"within 5 Å": 0.25, "beyond": 0.03}, "hirshfeld_spins": {"N257": 0.72, "N301": 0.71}, "hyperfine_couplings_MHz": [{"atom": "N257", "isotope": "N-14", "isotropic": 15.7, "principal_values": [-3.3, -3.0, 53.2]}, {"atom": "N301", "isotope": "N-14", "isotropic": 15.9, "principal_values": [-2.9, -2.7, 53.2]}, {"atom": "Al241", "isotope": "Al-27", "isotropic": -13.9, "principal_values": [-14.5, -14.4, -12.7]}, {"atom": "N263", "isotope": "N-14", "isotropic": 4.7, "principal_values": [2.2, 2.5, 9.5]}], "localised_orbitals": [{"eV": 0.31, "spin": "up", "filling": 1.0, "share_on_the_near_atoms": 0.74, "largest_shares": {"N263": 0.38, "N266": 0.23}}, {"eV": 0.34, "spin": "down", "filling": 1.0, "share_on_the_near_atoms": 0.75, "largest_shares": {"N266": 0.28, "N263": 0.26, "N301": 0.06, "N257": 0.04}}, {"eV": 0.63, "spin": "up", "filling": 1.0, "share_on_the_near_atoms": 0.8, "largest_shares": {"N266": 0.42, "N263": 0.26}}, {"eV": 0.93, "spin": "down", "filling": 1.0, "share_on_the_near_atoms": 0.81, "largest_shares": {"N266": 0.35, "N263": 0.34}}, {"eV": 2.06, "spin": "down", "filling": 0.0, "share_on_the_near_atoms": 0.82, "largest_shares": {"N257": 0.32, "N301": 0.29, "N263": 0.08, "N266": 0.05}}, {"eV": 2.38, "spin": "down", "filling": 0.0, "share_on_the_near_atoms": 0.83, "largest_shares": {"N301": 0.37, "N257": 0.36}}], "included_correction_for_periodic_images_eV": 0.1, "near_atoms_angstrom": {"N263": [-0.05, -2.0, -0.65], "N266": [1.78, 1.05, -0.57], "N301": [-0.03, -0.01, 2.18], "N257": [-1.83, 1.02, -0.7], "Ga250": [1.6, 0.93, -2.43], "Al247": [0.0, -1.83, -2.46], "N237": [-0.02, -0.01, -3.09], "Ga314": [1.64, 0.95, 2.47], "Ga283": [1.55, -2.71, -0.01], "Al311": [0.01, -1.88, 2.5], "Al241": [-1.57, 0.92, -2.57], "Al305": [-1.63, 0.95, 2.54], "Al275": [-1.56, -2.75, 0.0], "Al278": [3.18, 0.03, -0.01], "Ga281": [-1.56, 2.8, 0.01], "Al277": [-3.2, -0.04, 0.02], "Al274": [1.63, 2.76, -0.01]}}, "change of HSE06's formation energy in a cell of twice the area, eV": -0.01, "higher_forms_without_the_electronic_search": {"r²SCAN": [{"eV_higher": 0.7, "net_spin_moment_mu_B": 0}]}}, {"charge": "−2", "formation_energy_eV": {"HSE06": 10.72, "HISS": 11.65, "r²SCAN": 9.39}, "in_HSE06": {"net_spin_moment_mu_B": 1, "atoms": [{"atom": "N301", "bonds_angstrom": {"Al305": 1.805, "Al311": 1.817, "Ga314": 1.867}, "bond_angles_degrees": [115.6, 116.3, 119.1], "iao_charge": -1.05, "iao_charge_in_the_clean_stack": -0.96}, {"atom": "N257", "bonds_angstrom": {"Al277": 1.881, "Al241": 1.882, "Ga281": 1.932}, "bond_angles_degrees": [114.6, 117.5, 117.8], "iao_charge": -0.68, "iao_charge_in_the_clean_stack": -0.97}, {"atom": "N263", "bonds_angstrom": {"Al247": 1.794, "Al275": 1.797, "Ga283": 1.858}, "bond_angles_degrees": [112.4, 115.5, 116.9], "iao_charge": -1.06, "iao_charge_in_the_clean_stack": -0.97}, {"atom": "N266", "bonds_angstrom": {"Al274": 1.805, "Al278": 1.81, "Ga250": 1.853}, "bond_angles_degrees": [111.8, 112.7, 119.7], "iao_charge": -1.05, "iao_charge_in_the_clean_stack": -0.96}], "distances_across_the_defect_angstrom": {"N301–N263": 3.51, "N301–N266": 3.51, "N301–N257": 3.55, "N257–N263": 3.55, "N263–N266": 3.62, "N257–N266": 3.65}, "largest_move_of_a_host_atom_angstrom": {"within 5 Å": 0.26, "beyond": 0.03}, "hirshfeld_spins": {"N257": 0.73}, "hyperfine_couplings_MHz": [{"atom": "N257", "isotope": "N-14", "isotropic": 32.0, "principal_values": [-6.4, -5.8, 108.1]}, {"atom": "Al277", "isotope": "Al-27", "isotropic": -30.2, "principal_values": [-31.6, -30.9, -28.0]}, {"atom": "Al241", "isotope": "Al-27", "isotropic": -28.7, "principal_values": [-30.2, -29.8, -26.0]}, {"atom": "N261", "isotope": "N-14", "isotropic": 4.7, "principal_values": [2.6, 2.7, 8.7]}], "localised_orbitals": [{"eV": 1.16, "spin": "up", "filling": 1.0, "share_on_the_near_atoms": 0.81, "largest_shares": {"N266": 0.38, "N263": 0.3}}, {"eV": 1.22, "spin": "down", "filling": 1.0, "share_on_the_near_atoms": 0.81, "largest_shares": {"N266": 0.41, "N263": 0.26}}, {"eV": 1.23, "spin": "up", "filling": 1.0, "share_on_the_near_atoms": 0.78, "largest_shares": {"N301": 0.43, "N263": 0.17, "N266": 0.1}}, {"eV": 1.32, "spin": "down", "filling": 1.0, "share_on_the_near_atoms": 0.79, "largest_shares": {"N301": 0.42, "N263": 0.21}}, {"eV": 2.58, "spin": "down", "filling": 0.0, "share_on_the_near_atoms": 0.84, "largest_shares": {"N257": 0.68}}], "included_correction_for_periodic_images_eV": 0.39, "near_atoms_angstrom": {"N263": [-0.05, -2.04, -0.69], "N301": [-0.05, -0.01, 2.18], "N266": [1.81, 1.06, -0.61], "N257": [-1.84, 1.03, -0.71], "Ga314": [1.56, 0.91, 2.45], "Ga250": [1.61, 0.93, -2.44], "Al311": [0.0, -1.79, 2.5], "Al247": [0.0, -1.84, -2.47], "N237": [-0.01, -0.01, -3.1], "Ga283": [1.54, -2.71, 0.0], "Al305": [-1.56, 0.91, 2.54], "Al241": [-1.57, 0.91, -2.57], "Al275": [-1.55, -2.75, 0.01], "Al278": [3.18, 0.03, -0.01], "Al277": [-3.19, -0.04, 0.04], "Ga281": [-1.56, 2.79, 0.04], "Al274": [1.63, 2.75, 0.0]}}, "change of HSE06's formation energy in a cell of twice the area, eV": 0.03}, {"charge": "−3", "formation_energy_eV": {"HSE06": 12.74, "HISS": 14.14, "r²SCAN": 10.93}, "in_HSE06": {"net_spin_moment_mu_B": 0, "atoms": [{"atom": "N301", "bonds_angstrom": {"Al305": 1.807, "Al311": 1.808, "Ga314": 1.857}, "bond_angles_degrees": [117.4, 117.6, 120.4], "iao_charge": -1.05, "iao_charge_in_the_clean_stack": -0.96}, {"atom": "N257", "bonds_angstrom": {"Al241": 1.789, "Al277": 1.793, "Ga281": 1.846}, "bond_angles_degrees": [113.4, 116.4, 116.9], "iao_charge": -1.06, "iao_charge_in_the_clean_stack": -0.97}, {"atom": "N263", "bonds_angstrom": {"Al247": 1.79, "Al275": 1.794, "Ga283": 1.845}, "bond_angles_degrees": [113.4, 116.5, 116.7], "iao_charge": -1.06, "iao_charge_in_the_clean_stack": -0.97}, {"atom": "N266", "bonds_angstrom": {"Al278": 1.801, "Al274": 1.802, "Ga250": 1.85}, "bond_angles_degrees": [112.3, 112.4, 121.0], "iao_charge": -1.06, "iao_charge_in_the_clean_stack": -0.96}], "distances_across_the_defect_angstrom": {"N257–N263": 3.55, "N301–N266": 3.58, "N301–N257": 3.59, "N301–N263": 3.59, "N257–N266": 3.63, "N263–N266": 3.64}, "largest_move_of_a_host_atom_angstrom": {"within 5 Å": 0.3, "beyond": 0.05}, "localised_orbitals": [{"eV": 0.84, "spin": "both", "filling": 1.0, "share_on_the_near_atoms": 0.72, "largest_shares": {"N301": 0.17, "N257": 0.15, "N266": 0.14, "N263": 0.14}}, {"eV": 1.55, "spin": "both", "filling": 1.0, "share_on_the_near_atoms": 0.8, "largest_shares": {"N266": 0.36, "N301": 0.16, "N257": 0.11, "N263": 0.07}}, {"eV": 1.62, "spin": "both", "filling": 1.0, "share_on_the_near_atoms": 0.79, "largest_shares": {"N301": 0.31, "N263": 0.25, "N266": 0.11}}, {"eV": 1.67, "spin": "both", "filling": 1.0, "share_on_the_near_atoms": 0.8, "largest_shares": {"N257": 0.4, "N263": 0.22, "N266": 0.06}}], "included_correction_for_periodic_images_eV": 0.87, "near_atoms_angstrom": {"N257": [-1.8, 1.01, -0.69], "N263": [-0.03, -2.07, -0.69], "N266": [1.83, 1.06, -0.6], "N301": [-0.03, -0.02, 2.26], "Ga314": [1.57, 0.91, 2.45], "Ga250": [1.59, 0.92, -2.43], "Al247": [0.0, -1.83, -2.46], "Al241": [-1.58, 0.92, -2.46], "Al311": [0.01, -1.81, 2.51], "Al305": [-1.56, 0.91, 2.51], "N237": [-0.02, -0.01, -3.1], "Ga283": [1.55, -2.72, 0.0], "Ga281": [-1.58, 2.71, 0.0], "Al277": [-3.14, 0.03, 0.0], "Al275": [-1.55, -2.74, 0.0], "Al278": [3.18, 0.03, 0.0], "Al274": [1.62, 2.75, 0.0]}}, "change of HSE06's formation energy in a cell of twice the area, eV": 0.02}], "agreement_of_the_functionals": {"formation_energies_of_one_sign": "8 of 8"}, "run_times": ["r²SCAN relaxation in our DFT code (320 atoms): 85 s on 16 vCPUs (AMD EPYC).", "search of the defect's forms with the learned potential PET-MAD, 2 runs (319 atoms): 335 to 407 s each on 16 vCPUs (Intel Xeon).", "r²SCAN single point with a search for lower states in our DFT code (320 atoms): 108 s on 32 vCPUs (AMD EPYC).", "r²SCAN rough single points on the proposed forms in our DFT code, 5 runs (319 atoms): 178 to 611 s each on 16 vCPUs (AMD EPYC, AMD EPYC 9755, Intel Xeon).", "r²SCAN relaxation in our DFT code, 40 runs (319 to 320 atoms): 11 to 62 s each on one H100.", "relaxations with a learned potential, and not DFT, 16 runs (319 atoms): 8 to 19 s each on one shared H100.", "r²SCAN single point with a search for lower states in our DFT code, 8 runs (319 atoms): 14 to 43 s each on one H100.", "HSE06 relaxation in our DFT code (320 atoms): 271 s on 32 vCPUs (AMD EPYC).", "HSE06 single point with a search for lower states in our DFT code (320 atoms): 49 s on one H200.", "HSE06 relaxation in our DFT code, 19 runs (319 to 639 atoms): 20 to 140 s each on one H100.", "HSE06 single point with a search for lower states in our DFT code, 20 runs (319 atoms): 50 to 349 s each on one H100.", "HISS single point with a search for lower states in our DFT code, 8 runs (319 atoms): 66 to 219 s each on one H100.", "HISS single point with a search for lower states in our DFT code (320 atoms): 75 s on one H200.", "TASK single point with a search for lower states in our DFT code, 8 runs (319 atoms): 17 to 47 s each on one H100.", "TASK single point with a search for lower states in our DFT code (320 atoms): 121 s on 32 vCPUs (AMD EPYC).", "HSE06 relaxation in our DFT code (640 atoms): 41 s on one H200."]}